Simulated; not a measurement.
{"formula": "Ca2CrRhO6", "space_group": "P2_1/c", "property": "band gap", "method": {"name": "HSE06, without phonons or spin–orbit coupling", "program": "dft", "known_error": "In our tests on 44 magnetic insulators of 3d metals, HSE06 missed the measured gap, mostly an edge of absorption, by 0.7 eV on average, and was usually too wide."}, "notes": ["The least direct gap is taken within one spin.", "HSE06's band edges were sought on its k-mesh, at points where the ground state's bands lie at or near their edges, and where its own levels pointed to a narrower gap. So a place that symmetry doesn't fix is usually taken from those bands, and is only rough.", "An atomic sphere holds only a third to three quarters of a 4d or 5d ion's spin.", "Coordinates of k are in the reciprocal axes of the conventional cell.", "The remaining notes are on the crystal's structure and ground state.", "r²SCAN+U can choose the wrong magnetic order, or give one to a crystal that really has none."], "caution": "Some of these results are doubtful; see the notes after them.", "structure": {"cell": {"a": 5.302, "b": 5.453, "c": 9.228, "beta": 125.1}, "sites": [["Ca", "4e", 0.2612, 0.0531, 0.7492], ["Cr", "2a", 0, 0, 0], ["Rh", "2d", 0.5, 0, 0.5], ["O", "4e", 0.1607, 0.0234, 0.2472], ["O", "4e", 0.2426, 0.7055, 0.0446], ["O", "4e", 0.3411, 0.2003, 0.0449]], "relaxed_in": "r²SCAN+U (U = 1 eV on Cr)", "starting_structure": "a calculated one from the Alexandria database"}, "values": {"band_gap_eV": 0.68, "gap_type": "indirect", "valence_top_at": "zone-boundary point k = (0.5, 0, −1)", "conduction_bottom_at": "near k = (0, 0.25, 0)", "least_direct_gap_eV": 0.85, "least_direct_gap_at": "near k = (0.26, 0.01, −0.5)", "sizes_of_the_largest_moments_within_atomic_spheres_μB": {"Cr": 1.79, "Rh": 0.53}}, "ground_state": {"method": "r²SCAN+U", "program": "dft", "energy_above_hull_meV_per_atom": 43, "band_gap_eV": 0.0, "magnetic_order": "ferrimagnetic"}, "notes_on_the_results": {"notes": ["Both edges belong to the majority spin.", "HSE06 can hold up moments and open a false gap in a compound of a 4d or 5d metal that is really a metal, as many ruthenates and molybdates are.", "The structure was relaxed as a metal's, since r²SCAN+U leaves it no gap.", "The remaining notes are on the crystal's structure and ground state.", "The crystal comes out as a metal with its U, which suits insulators: a U favours moments, and an order of charges or orbitals that would open a gap can be missed.", "The ground state leaves out spin–orbit coupling, which is strong on Rh, and can change or remove the moments, and with them the order and any gap."]}, "run_times": {"this_property": ["HSE06 single point with band energies, 6 runs (20 atoms, 64 k-points, spin-polarised): from 1.8 min (bands at 17 k-points) to 2.7 min (bands at 12 k-points) on 16 vCPUs (AMD EPYC), summing to 13 min.", "PBEsol+U single point, 6 runs (20 atoms, 12 k-points, spin-polarised): 8 to 10 s each on 4 vCPUs (Intel Xeon), summing to 56 s.", "PBEsol+U search for the lowest filling of the orbitals (20 atoms, 12 k-points, spin-polarised, light settings): 57 s on 4 vCPUs (Intel Xeon).", "Together these used 3.5 vCPU-hours."]}}